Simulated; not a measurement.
{"formula": "Sc2Ti3TaN6", "space_group": "C2/m", "property": "orbital make-up of the electronic states", "method": {"name": "r²SCAN, with Löwdin's projections of the states", "program": "our DFT code", "known_error": "In our tests on 61 crystals, our DFT code and VASP agreed within 0.05 eV on a centre and 1 point on a share nine times in ten, but another choice of orbitals often changes a share by 10 to 60% of itself, and typically moves a centre by 0.1 eV, or by 0.3 for an early metal's d and 0.7 for a metal's p."}, "notes": ["Our DFT code projects the states on free atoms' orbitals, made orthogonal by Löwdin's method, and our own script averages over energy, so counts and shares are approximate.", "A shell's centre is the mean energy of the middle 80% of its filled states, over all its element's atoms, and its marks are the means around their 10% and 90% points. Its count includes its share of the bonds, so a formally empty shell has one too.", "What a shell has below the lowest energy that is counted, as in the 2s bands of N, O and F, is left out, so its count can be short.", "Energies are from the Fermi level, and states are counted down to −12 eV. A shell may have gaps between its marks, so its centre is a mean and needn't be a level. Weight in a distant band can pull a mark far out, and the centre too.", "Densities of states are of both spins, and are converged to about 5%, except beside narrow peaks and in dips. Those at the Fermi level are averaged over about 0.1 eV, so beside a steep edge they take in its tail.", "The rest of the states lies in shells that aren't named, such as most elements' outer s, or in no orbital, as between the atoms. Most metals' empty p shells aren't projected on, so their neighbours' counts and shares take in part of that weight.", "The d shell of Sc is wide enough to take in part of the neighbours' states, so its weight in the filled states and at the Fermi level can be too high.", "These states are calculated without spin–orbit coupling, which would split Ta 5d."], "values": {"filled_shells": {"Sc 3d": {"electrons_per_atom": 1.6, "centre_eV": -4.53, "lower_mark_eV": -6.9, "upper_mark_eV": -0.8}, "Ti 3d": {"electrons_per_atom": 2.4, "centre_eV": -3.86, "lower_mark_eV": -6.6, "upper_mark_eV": -0.3}, "Ta 5d": {"electrons_per_atom": 3.1, "centre_eV": -4.78, "lower_mark_eV": -7.1, "upper_mark_eV": -0.6}, "N 2p": {"electrons_per_atom": 4.2, "centre_eV": -5.33, "lower_mark_eV": -7.0, "upper_mark_eV": -3.6}}, "states_at_the_fermi_level_per_eV_per_atom": 0.31, "mean_states_per_eV_per_atom_in_ranges_from_the_fermi_level": {"−1.5 to 0 eV": 0.23, "−0.3 to 0 eV": 0.31, "0 to 0.3 eV": 0.33, "0 to 1.5 eV": 0.51}, "shares_at_the_fermi_level_percent": {"Ti 3d": 61, "N 2p": 14, "Ta 5d": 12, "Sc 3d": 11, "the rest": 2}, "states_at_the_fermi_level_per_eV_per_atom_of_its_element": {"Sc 3d": 0.2, "Ti 3d": 0.75, "Ta 5d": 0.44, "N 2p": 0.089}}, "structure": {"cell": {"a": 5.312, "b": 9.199, "c": 5.307, "beta": 109.52}, "sites": [["Sc", "4g", 0, 0.1665, 0], ["Ti", "2c", 0, 0, 0.5], ["Ti", "4h", 0, 0.3291, 0.5], ["Ta", "2b", 0, 0.5, 0], ["N", "4i", 0.2575, 0, 0.2615], ["N", "8j", 0.2496, 0.1649, 0.744]], "relaxed_in": "r²SCAN", "starting_structure": "a calculated one from the Alexandria database"}, "ground_state": {"method": "r²SCAN", "program": "our DFT code", "energy_above_hull_meV_per_atom": 54, "magnetic_order": "none"}, "notes_on_the_results": {"notes": ["Within 1.5 eV of the Fermi level the density of states, per eV and atom and averaged over about 0.1 eV, is highest (0.85) at the upper end of that range. Within 1.5 eV of the Fermi level it is lowest (0.12) at the lower end of that range."]}, "run_times": {"this_property": ["Our DFT code, r²SCAN single point with density of states (12 atoms, 448 k-points, 2,925-point k-mesh for the density of states): 39 s on 16 vCPUs (AMD EPYC)."]}}